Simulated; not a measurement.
{"formula": "Sc5Ga3", "space_group": "C2/m", "property": "surface energy and work function", "of": {"face": "(0 1 0)", "terminations": ["Sc2Ga2, with 2 Sc at 1.67 Å beneath it as cut", "2 Sc, with Sc at 0.41 Å beneath it as cut"]}, "method": {"name": "r²SCAN on a slab", "program": "dft", "known_error": "In our r²SCAN tests on four faces of Fe and Ni, work functions were 0.25 to 1.0 eV too low, and Fe's mean surface energy matched measurement; other magnets' are untested."}, "notes": ["The slab was started in the crystal's magnetic order, and no other was tried at the face.", "The surface stress is rough: in our test on one face of a metal, it went from 0.8 to 1.9 N/m with the mesh and the thickness.", "The cut breaks 25.0 Sc–Sc (3.33 to 3.64 Å) and 16.7 Sc–Ga (2.83 to 2.89 Å) bonds per nm², for the two new faces together.", "The slab's two sides differ, so its energy and stress are their means, and any pair of numbers is in the order of the terminations.", "The slab is bare and stoichiometric. A learned potential (PET-OMat) chose its cut and starting positions, from which r²SCAN relaxed it, with its middle held. A reconstruction may have been missed, and no other thickness was tried."], "caution": "The crystal's structure or ground state is in some doubt; see the notes after the results.", "structure": {"cell": {"a": 8.053, "b": 13.935, "c": 5.958, "beta": 91.52}, "sites": [["Sc", "4g", 0, 0.1499, 0], ["Sc", "4h", 0, 0.1825, 0.5], ["Sc", "4i", 0.2667, 0, 0.2634], ["Sc", "8j", 0.1236, 0.3798, 0.2415], ["Ga", "4i", 0.0943, 0, 0.6961], ["Ga", "8j", 0.2, 0.2989, 0.783]], "relaxed_in": "r²SCAN", "starting_structure": "a calculated one from the Materials Project", "slab": {"atoms": 32, "thickness_A": 13.9, "surface_cell": {"a": 5.96, "b": 8.05, "gamma": 88.5}}}, "values": {"mean_surface_energy_J_per_m2": 1.38, "work_function_eV": [3.62, 3.27], "mean_tensile_surface_stress_averaged_over_directions_N_per_m": 0.7, "outer_atoms_move_out_from_slab_middle_A": [{"Sc": -0.04, "Ga": -0.03}, {"Sc": -0.21}]}, "ground_state": {"method": "r²SCAN", "program": "dft", "energy_above_hull_meV_per_atom": 9, "magnetic_order": "ferromagnetic", "kind_of_order_is_decided_in_this_method": false}, "notes_on_the_results": {"notes": ["The remaining notes are on the crystal's structure and ground state.", "The magnetic order is undecided, since a rougher run with opposed spins, which are slight within the atomic spheres, ended near or below parallel spins and wasn't followed up. DFT often gives a metal weak moments that the real one lacks, so this one's may not be real."]}, "run_times": {"this_property": ["The learned potential PET-OMat, first guess at the structure, which DFT may not use (16 atoms): 8 s on 4 vCPUs (Intel Xeon).", "The learned potential PET-OMat, screening and relaxations of candidate slabs, 4 runs (at most 96 atoms): from 50 s (1 face) to 4.4 min (15 faces) on 16 vCPUs (Intel Xeon), summing to 7.5 min.", "r²SCAN relaxation in a fixed cell, 3 runs (spin-polarised, cell with vacuum, 5 steps): from 3.3 min (32 atoms, 35 k-points) to 11 min (80 atoms, 12 k-points) on 16 vCPUs (AMD EPYC), summing to 21 min.", "r²SCAN single point, 8 runs (spin-polarised): from 3.2 min (32 atoms, 70 k-points, cell with vacuum) to 30 min (16 atoms, 648 k-points) on 16 vCPUs (AMD EPYC), summing to 73 min.", "Together these used 27 vCPU-hours.", "These runs were for 3 cuts of its faces together."]}}